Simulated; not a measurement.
{"formula": "PbAcO2I", "space_group": "P2_1/m", "property": "band gap", "method": {"name": "HSE06, without phonons or spin–orbit coupling, but for the values that name the coupling", "program": "dft", "known_error": "In our tests on ten halides of Tl or Pb, HSE06 without spin–orbit coupling missed the measured gap by 0.3 eV on average, either way."}, "notes": ["HSE06's band edges were sought on its k-mesh, at points where the ground state's bands lie at or near their edges, and where its own levels pointed to a narrower gap. So a place that symmetry doesn't fix is usually taken from those bands, and is only rough.", "The change that spin–orbit coupling makes to the gap is from HSE06 made self-consistent with it.", "In our tests on five halides of Tl or Pb, HSE06's gap with the coupling was 0.4 to 1.0 eV narrower than the measured one.", "Coordinates of k are in the reciprocal axes of the conventional cell."], "structure": {"cell": {"a": 7.786, "b": 4.296, "c": 8.392, "beta": 106.35}, "sites": [["Pb", "2e", 0.1481, 0.25, 0.416], ["Ac", "2e", 0.1635, 0.25, 0.9164], ["O", "2e", 0.0061, 0.25, 0.6239], ["O", "2e", 0.9849, 0.25, 0.118], ["I", "2e", 0.5499, 0.25, 0.7825]], "relaxed_in": "r²SCAN+rVV10", "starting_structure": "a calculated one from the Alexandria database"}, "values": {"band_gap_eV": 3.88, "gap_type": "indirect", "valence_top_at": "zone-boundary point k = (0.5, 0, −0.5)", "conduction_bottom_at": "zone-boundary point k = (0, 0, 0.5)", "least_direct_gap_eV": 4.08, "least_direct_gap_at": "near k = (0.1, 0, 0.4)", "band_gap_with_spin_orbit_eV": 3.66, "least_direct_gap_with_spin_orbit_eV": 3.86}, "ground_state": {"method": "r²SCAN+rVV10", "program": "dft", "energy_above_hull_meV_per_atom": 47, "band_gap_eV": 3.24, "band_gap_with_spin_orbit_eV": 3.05, "magnetic_order": "none"}, "run_times": {"this_property": ["HSE06 single point with band energies, 2 runs (10 atoms): 12 s (18 k-points, bands at 3 k-points) and 26 s (30 k-points, bands at 8 k-points) on 16 vCPUs (Intel Xeon).", "HSE06+SOC single point with band energies (10 atoms, 18 k-points, bands at 3 k-points): 11 min on 32 vCPUs (Intel Xeon).", "Together these used 6.2 vCPU-hours."]}}